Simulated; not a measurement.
{"formula": "MgAg6Zn5", "space_group": "Cmmm", "property": "Bader charges", "method": {"name": "r²SCAN, with Bader's analysis of the density", "program": "our DFT code", "known_error": "In our tests on over 100 crystals, our DFT code's and VASP's mean charges of an element differed by 0.01 e in the median, and by about 0.3 e at most, in perchlorates, where our DFT code's match a calculation with all the electrons."}, "notes": ["Sites are numbered by element in the order of the structure's list, and are given only where an element's atoms differ by 0.05 e or more.", "A Bader charge is not an oxidation state: in a salt it's usually smaller, and in an alloy it also counts how the atoms share the space.", "Our own script averages the atoms' charges, and gives any maximum of the density on a bond between two like atoms of a non-metal or metalloid to those atoms.", "Electrons between the atoms, as in an electride, count as an atom's unless the density has a maximum there."], "values": {"mean_charges_e": {"Mg": 1.59, "Ag": -0.47, "Zn": 0.25}, "charges_of_unlike_sites_e": {"Ag1": -0.58, "Ag2": -0.42, "Zn1": 0.22, "Zn2": 0.2, "Zn3": 0.31}, "mean_basin_volumes_Å3": {"Mg": 5.8, "Ag": 19.3, "Zn": 13.7}}, "structure": {"cell": {"a": 4.444, "b": 13.312, "c": 6.429}, "sites": [["Mg", "2a", 0, 0, 0], ["Ag", "4l", 0, 0.5, 0.2581], ["Ag", "8n", 0, 0.1713, 0.2534], ["Zn", "2d", 0, 0, 0.5], ["Zn", "4i", 0, 0.3365, 0], ["Zn", "4j", 0, 0.3363, 0.5]], "relaxed_in": "r²SCAN", "starting_structure": "a calculated one from the Alexandria database"}, "ground_state": {"method": "r²SCAN", "program": "our DFT code", "energy_above_hull_meV_per_atom": 16, "magnetic_order": "none"}, "notes_on_the_results": {"notes": ["The remaining notes are on the crystal's structure and ground state.", "The crystal's relaxation began in space group C2/m with 12 atoms in the primitive cell, and ended within 0.03 Å of the higher symmetry of space group Cmmm."]}, "run_times": {"this_property": ["Our DFT code, r²SCAN single point with Bader charges (12 atoms, 480 k-points): 18 s on 16 vCPUs (Intel Xeon)."]}}